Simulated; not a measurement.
{"subject": "A step of wet etching: the Ge–Ge bond of Ge(GeH₃)₃–GeH₃, attacked in water by F⁻ with NH₄⁺, with 3 further water molecules", "context": "The cluster is a free molecule that stands for one site of germanium, with no lattice to hold it. The etchant is met in ammonium fluoride. Clusters and etchants are crossed systematically, so this needn't be a workable etch, and one step's rate isn't a film's etch rate.", "cluster_smiles": "[GeH3][Ge:1]([GeH3])([GeH3])[GeH3:2]", "etchant_smiles": "[F-:3].[NH4+]", "numbered_atoms": "1 is the centre, 2 leaves it, and 3 or an atom like it attacks. Protons on N, O, S and halogens are free to move, so the names are of the starting forms.", "total_charge": 0, "method": {"search": "A learned potential (OrbMol-v2), with a correction for the solvent that we fitted to DFT, searched at random for the complexes, intermediates and saddles, with protons passing directly or by way of the other molecules. It kept only paths on which the named etchant breaks the named bond, though a water may bind the centre too, and which leave the cluster's other bonds whole. So an attack by another of the molecules, on another bond or on a capping group may be faster. Most of that search ran on a quicker network that we taught to copy the potential, which then refined the lowest. All structures are closed shells, so no path by way of radicals, or of the solid's own electrons and holes, was searched.", "structures_and_vibrations": "B3LYP-D4 in PySCF, in a C-PCM continuum of water with SMD's radii (but at least 2 Å for metals), then converged the lowest candidates, followed each saddle downhill to both its ends by relaxations in short steps, and gave the vibrations, by differences of its forces. Its basis is def2-SVP on H to F, and def2-TZVP on heavier atoms without the main groups' f functions, with diffuse functions on N, chalcogens and halogens. Every structure, vibration and energy here is from DFT or beyond. ", "energies": "Final energies are single points by PySCF, in the def2-TZVPD basis with density fitting, in SMD's continuum of water at 25 °C, with SMD18's radii for Br and I and at least 2 Å for each metal. Elements past Kr have def2's scalar-relativistic core potentials, and there is no other relativity, no spin–orbit coupling and no counterpoise correction. The second continuum is C-PCM, with 1.2 times the van der Waals radii (1.32 Å for H, and at least 2.4 Å for metals) and no surface tensions. The values in a vacuum are on the same structures. There most ions with two or more negative charges don't bind their last electrons, which only the basis holds in.", "charges_and_bond_orders": "Charges, Wiberg's bond orders (both in intrinsic atomic orbitals) and frontier levels are ωB97M-V's in SMD. Atoms are numbered by their lines in that point's own structure, and angles are in degrees.", "free_energies": "A free energy adds to each method's energy the zero-point and thermal terms of a rigid rotor and harmonic oscillator, with Grimme's free-rotor entropy for soft modes, at 1 mol/L. Each state is the lowest arrangement that was found for it, with no symmetry number or entropy of conformers, so values are for one bond. Changes of conformer and of hydrogen bonds, the moves of protons away from an intermediate's centre or within the reactants' and products' complexes, and a metal's uptake of water are all taken to be fast.", "barriers_and_rates": "The barrier is the largest rise in free energy along the path, from the separate reactants, their complex, or any intermediate that is reached before that rise's top. B3LYP-D4, with estimated thermal terms, judges which minima off the path are so reached. But where such a minimum seemed deep enough to raise the barrier, and its way in lay within about 30 kJ/mol of that top, ωB97M-V at 25 °C settles it for all methods. Every method's barrier is along the path that is lowest by ωB97M-V, which needn't be its own lowest. Rates are Eyring's, with no tunnelling or recrossing. The continuum is that of pure water at 25 °C at every temperature, which is a rough stand-in for a hot or concentrated bath, and its own entropy is counted in the energy. Bringing molecules together costs a gas's entropy here, so a barrier from the separate reactants probably grows too fast with temperature, by roughly 15 kJ/mol in 100 K, and these rates give no reliable activation energy."}, "known_errors": "These calculations missed their check against measurements, in every method. On 31 measured rates of molecules in water, ωB97M-V's barriers are 13 kJ/mol (17%) off on average, which is over a hundredfold in rate. It orders 49 of 53 clearly different pairs of molecules' rates rightly, but its differences are about as far off as the measured ones are large. Against 19 etch rates of Si, Ge and their compounds, each taken as one site's barrier, it's 27 kJ/mol (30%) off, and orders only 16 of 21 clear pairs rightly, so it doesn't predict selectivities. Its 22 activation energies are 30 kJ/mol (51%) too low on average. No molecule tested an oxidation, fluoride's attack on Si, or any bond of Si or Ge but Si–O, and nothing tested HfO₂, ZrO₂, a low-k film or any III–V compound but AlN. For bonds of Ge, ωB97M-V rightly makes SiGe slower than Si in TMAH, but with a barrier 40 kJ/mol (46%) too high. That of Ge in H₂O₂ is 57 (83%) too high, which wrongly makes it slower than Si there, though it really etches far faster. In our own tests, three new searches in place of the one, with an earlier and less thorough way of following them up, moved 102 barriers by 4 kJ/mol (6%) on average, 13 of them by over 10, and by at most 26. Converging and vibrating the structures again in a triple-zeta basis on every atom moved 21 smaller cases' barriers by 1.2 kJ/mol (1.4%) on average, and by at most 4. The forces leave out the grid's response. Adding it, on a finer grid, moved 34 structures' free energies by 0.3 kJ/mol on average (0.4% of a typical barrier), and by at most 3.", "separate_reactants": {"about": "The zero of every level is the cluster alone at 1 mol/L, and the etchant together with its waters at 1 mol/L, each in the continuum. That leaves out the coming together of F⁻ and NH₄⁺ from a dilute bath, whose free energy is −6 kJ/mol by ωB97M-V at 1 mol/L, from three waters round each. The etchant's waters are arranged as in a further search, for forms with fewer hydrogen bonds, whose softer vibrations lower the free energy. ", "cluster": {"centre": "Ge2", "centre's_charge": -0.1, "centre's_neighbours": [{"atoms": "Ge2–Ge5", "group": "GeH₃, which leaves", "length_ang": 2.438, "bond_order": 0.98, "charge": 0.29}, {"atoms": "Ge2–Ge1", "group": "GeH₃", "length_ang": 2.438, "bond_order": 0.98, "charge": 0.29, "angle_from_the_leaving_atom": 110}, {"atoms": "Ge2–Ge3", "group": "GeH₃", "length_ang": 2.438, "bond_order": 0.98, "charge": 0.29, "angle_from_the_leaving_atom": 110}, {"atoms": "Ge2–Ge4", "group": "GeH₃", "length_ang": 2.438, "bond_order": 0.98, "charge": 0.29, "angle_from_the_leaving_atom": 109}], "highest_filled_eV": -9.221, "lowest_empty_eV": 1.117}, "etchant_with_its_waters": {"molecules": "F⁻ + NH₄⁺ + 3 H₂O", "highest_filled_eV": -11.274, "imaginary_modes_counted_as_real_per_cm": ["50i", "33i", "23i", "15i"]}}, "mechanism": "direct: no adduct of the new group was found to lie on the path", "lowest_path_found": [{"point": "the reactants' complex", "molecules": "Ge₅H₁₂ + F⁻ + NH₄⁺ + 3 H₂O", "free_energy_at_25_C_kJ_per_mol": {"ωB97M-V": 38.9, "PBE0-D3(BJ)": 34.0, "r²SCAN-D4": 38.4, "LC-ωPBE-D3(BJ)": 37.0, "ωB97M-V in C-PCM": 57.5}, "energy_without_thermal_terms_by_ωB97M-V_kJ_per_mol": -36.0, "centre": "Ge2", "centre's_charge": -0.11, "centre's_neighbours": [{"atoms": "Ge2–Ge5", "group": "GeH₃, which leaves", "length_ang": 2.441, "bond_order": 0.98, "charge": 0.28}, {"atoms": "Ge2–Ge1", "group": "GeH₃", "length_ang": 2.441, "bond_order": 0.98, "charge": 0.29, "angle_from_the_leaving_atom": 108}, {"atoms": "Ge2–Ge3", "group": "GeH₃", "length_ang": 2.439, "bond_order": 0.98, "charge": 0.29, "angle_from_the_leaving_atom": 111}, {"atoms": "Ge2–Ge4", "group": "GeH₃", "length_ang": 2.439, "bond_order": 0.98, "charge": 0.28, "angle_from_the_leaving_atom": 111}]}, {"point": "held point 1", "what": "No lower saddle was found for this part, in which Ge2–F6 forms and Ge2–Ge5 breaks. In its place this is the structure relaxed with Ge2–Ge5 held apart, from which DFT falls to the bonded side when it's let go.", "force_left_on_that_bond_eV_per_ang": 0.15, "free_energy_at_25_C_kJ_per_mol": {"ωB97M-V": 159.3, "PBE0-D3(BJ)": 167.3, "r²SCAN-D4": 165.2, "LC-ωPBE-D3(BJ)": 182.2, "ωB97M-V in C-PCM": 160.1}, "energy_without_thermal_terms_by_ωB97M-V_kJ_per_mol": 96.4, "centre": "Ge2", "centre's_charge": 0.46, "centre's_neighbours": [{"atoms": "Ge2–Ge5", "group": "GeH₃, which leaves", "length_ang": 3.995, "bond_order": 0.05, "charge": -0.41}, {"atoms": "Ge2–Ge1", "group": "GeH₃", "length_ang": 2.449, "bond_order": 0.96, "charge": 0.28, "angle_from_the_leaving_atom": 94}, {"atoms": "Ge2–Ge3", "group": "GeH₃", "length_ang": 2.45, "bond_order": 0.96, "charge": 0.28, "angle_from_the_leaving_atom": 73}, {"atoms": "Ge2–Ge4", "group": "GeH₃", "length_ang": 2.449, "bond_order": 0.96, "charge": 0.28, "angle_from_the_leaving_atom": 73}, {"atoms": "Ge2–F6", "group": "F", "length_ang": 1.873, "bond_order": 0.52, "charge": -0.59, "hydrogen_bonds_accepted": 1, "angle_from_the_leaving_atom": 166}], "other_imaginary_modes_counted_as_real_per_cm": ["5i"]}, {"point": "intermediate 1", "what": "an intermediate with the bond broken and a new group on the centre", "molecules": "Ge₄H₉F + GeH₃⁻ + NH₄⁺ + 3 H₂O", "free_energy_at_25_C_kJ_per_mol": {"ωB97M-V": 154.2, "PBE0-D3(BJ)": 156.4, "r²SCAN-D4": 155.5, "LC-ωPBE-D3(BJ)": 177.0, "ωB97M-V in C-PCM": 153.7}, "energy_without_thermal_terms_by_ωB97M-V_kJ_per_mol": 88.6, "centre": "Ge2", "centre's_charge": 0.4, "centre's_neighbours": [{"atoms": "Ge2–Ge5", "group": "GeH₃, which leaves", "length_ang": 3.724, "bond_order": 0.09, "charge": -0.31}, {"atoms": "Ge2–Ge1", "group": "GeH₃", "length_ang": 2.445, "bond_order": 0.96, "charge": 0.28, "angle_from_the_leaving_atom": 78}, {"atoms": "Ge2–Ge3", "group": "GeH₃", "length_ang": 2.444, "bond_order": 0.96, "charge": 0.3, "angle_from_the_leaving_atom": 86}, {"atoms": "Ge2–Ge4", "group": "GeH₃", "length_ang": 2.444, "bond_order": 0.96, "charge": 0.28, "angle_from_the_leaving_atom": 83}, {"atoms": "Ge2–F6", "group": "F", "length_ang": 1.925, "bond_order": 0.45, "charge": -0.62, "hydrogen_bonds_accepted": 1, "angle_from_the_leaving_atom": 175}]}, {"point": "saddle 1", "what": "Between the two ends of its descents, H23 moves from N7 to Ge5.", "unstable_mode_per_cm": "1458i", "that_mode_mostly_changes": ["N7–H23", "Ge5–H23"], "free_energy_at_25_C_kJ_per_mol": {"ωB97M-V": 180.4, "PBE0-D3(BJ)": 180.5, "r²SCAN-D4": 175.1, "LC-ωPBE-D3(BJ)": 195.6, "ωB97M-V in C-PCM": 181.5}, "energy_without_thermal_terms_by_ωB97M-V_kJ_per_mol": 129.4, "centre": "Ge2", "centre's_charge": 0.44, "centre's_neighbours": [{"atoms": "Ge2–Ge5", "group": "GeH₄, which leaves", "length_ang": 3.878, "bond_order": 0.04, "charge": -0.02}, {"atoms": "Ge2–Ge1", "group": "GeH₃", "length_ang": 2.448, "bond_order": 0.96, "charge": 0.28, "angle_from_the_leaving_atom": 76}, {"atoms": "Ge2–Ge3", "group": "GeH₃", "length_ang": 2.45, "bond_order": 0.96, "charge": 0.28, "angle_from_the_leaving_atom": 76}, {"atoms": "Ge2–Ge4", "group": "GeH₃", "length_ang": 2.45, "bond_order": 0.96, "charge": 0.29, "angle_from_the_leaving_atom": 89}, {"atoms": "Ge2–F6", "group": "F", "length_ang": 1.879, "bond_order": 0.51, "charge": -0.59, "hydrogen_bonds_accepted": 1, "angle_from_the_leaving_atom": 171}], "other_changing_bonds": [{"atoms": "Ge5–H23", "length_ang": 1.81, "bond_order": 0.62}, {"atoms": "N7–H23", "length_ang": 1.413, "bond_order": 0.34}]}, {"point": "the products' complex", "molecules": "Ge₄H₉F + GeH₄ + NH₃ + 3 H₂O", "free_energy_at_25_C_kJ_per_mol": {"ωB97M-V": 79.3, "PBE0-D3(BJ)": 96.5, "r²SCAN-D4": 90.3, "LC-ωPBE-D3(BJ)": 90.8, "ωB97M-V in C-PCM": 91.4}, "energy_without_thermal_terms_by_ωB97M-V_kJ_per_mol": 27.4, "centre": "Ge2", "centre's_charge": 0.46, "centre's_neighbours": [{"atoms": "Ge2–Ge5", "group": "GeH₄, which leaves", "length_ang": 4.07, "bond_order": 0, "charge": 0.4}, {"atoms": "Ge2–Ge1", "group": "GeH₃", "length_ang": 2.453, "bond_order": 0.96, "charge": 0.27}, {"atoms": "Ge2–Ge3", "group": "GeH₃", "length_ang": 2.452, "bond_order": 0.96, "charge": 0.28}, {"atoms": "Ge2–Ge4", "group": "GeH₃", "length_ang": 2.45, "bond_order": 0.96, "charge": 0.3}, {"atoms": "Ge2–F6", "group": "F", "length_ang": 1.868, "bond_order": 0.53, "charge": -0.57, "hydrogen_bonds_accepted": 2}], "imaginary_modes_counted_as_real_per_cm": ["32i"]}], "barrier": {"at_25_C_kJ_per_mol": {"ωB97M-V": 180.4, "PBE0-D3(BJ)": 180.5, "r²SCAN-D4": 175.1, "LC-ωPBE-D3(BJ)": 195.6, "ωB97M-V in C-PCM": 181.5}, "range_over_the_methods_kJ_per_mol": 20.5, "that_range_as_percent_of_ωB97M-V's_barrier": 11, "by_ωB97M-V_it_runs": "from the separate reactants to saddle 1", "its_parts_by_ωB97M-V_kJ_per_mol": {"energy_in_a_vacuum": 28.1, "the_continuum": 101.3, "zero_point_energy": -10.8, "thermal_enthalpy": -1.4, "minus_T_times_entropy": 63.2}, "the_same_rise_by_the_structures'_B3LYP-D4_kJ_per_mol": 186.0}, "rates": [{"celsius": 25, "barrier_by_ωB97M-V_kJ_per_mol": 180.4, "log10_of_the_rate_per_second_with_1_mol_per_L_of_etchant_with_its_parts_together": {"ωB97M-V": -18.8, "PBE0-D3(BJ)": -18.8, "r²SCAN-D4": -17.9, "LC-ωPBE-D3(BJ)": -21.5, "ωB97M-V in C-PCM": -19.0}}, {"celsius": 80, "barrier_by_ωB97M-V_kJ_per_mol": 191.1, "log10_of_the_rate_per_second_with_1_mol_per_L_of_etchant_with_its_parts_together": {"ωB97M-V": -15.4, "PBE0-D3(BJ)": -15.4, "r²SCAN-D4": -14.6, "LC-ωPBE-D3(BJ)": -17.7, "ωB97M-V in C-PCM": -15.6}}], "net_reaction": {"about": "That bond's reaction with the neutral reagent, between separate molecules in the continuum with no explicit water, each at 1 mol/L but for water, which is pure. Against eight measured equilibria, ωB97M-V's net reactions are 28 kJ/mol (109%) too favourable for the four in which HF replaces a borate's OH, and 6 (47%) off on average for the rest. Against the NBS tables (Wagman et al., J. Phys. Chem. Ref. Data 11, Suppl. 2, 1982), ωB97M-V in SMD hydrates a lone HF 14 kJ/mol (43%) too weakly, and a water 4 kJ/mol (16%) too strongly, which by itself makes the side with HF too high.", "smiles": "F + [GeH3][Ge]([GeH3])([GeH3])[GeH3] >> [F][Ge]([GeH3])([GeH3])[GeH3] + [GeH4]", "free_energy_at_25_C_kJ_per_mol": {"ωB97M-V": -11.3, "PBE0-D3(BJ)": 4.4, "r²SCAN-D4": -10.9, "LC-ωPBE-D3(BJ)": -2.8, "ωB97M-V in C-PCM": -5.8}, "energy_without_thermal_terms_by_ωB97M-V_kJ_per_mol": 2.6}, "starts_in_the_search": 9782, "series": ["Ge–GeH₃, with H or GeH₃ on the centre, in which what changes is the number of GeH₃ groups on the centre", "Ge–GeH₃, with OH or GeH₃ on the centre, in which what changes is the number of GeH₃ groups on the centre", "Ge–GeH₃, with F or GeH₃ on the centre, in which what changes is the number of GeH₃ groups on the centre", "Ge–GeH₃, with GeH₃ or OGeH₃ on the centre, in which what changes is the number of OGeH₃ groups on the centre", "Ge(GeH₃)₃–GeH₃ with each etchant"], "structures_ang": {"the separate cluster": ["Ge 1.900 -1.438 0.512", "Ge -0.003 -0.001 0.003", "Ge -2.070 -1.262 0.287", "Ge 0.167 0.778 -2.301", "Ge 0.001 1.920 1.503", "H 1.839 -1.941 1.971", "H 1.923 -2.671 -0.418", "H 3.230 -0.673 0.327", "H -2.196 -1.788 1.734", "H -2.112 -2.474 -0.669", "H -3.300 -0.376 -0.009", "H 0.114 -0.409 -3.287", "H -0.993 1.739 -2.645", "H 1.496 1.531 -2.528", "H 1.305 2.733 1.352", "H -1.187 2.859 1.193", "H -0.115 1.471 2.976"], "the reactants' complex": ["Ge 1.102 4.189 0.258", "Ge 0.814 1.766 0.338", "Ge 2.850 0.706 -0.487", "Ge -1.056 1.158 -1.104", "Ge 0.384 1.138 2.658", "F -0.776 -3.346 -1.448", "N 0.115 -2.216 0.739", "O -3.134 -2.421 -0.876", "O 0.996 -2.149 -2.966", "O -2.436 -1.187 1.480", "H 2.286 4.633 1.145", "H 1.381 4.663 -1.185", "H -0.166 4.913 0.761", "H 4.055 1.007 0.429", "H 3.187 1.205 -1.909", "H 2.681 -0.830 -0.558", "H -1.022 1.994 -2.402", "H -2.400 1.433 -0.394", "H -1.009 -0.330 -1.491", "H 0.717 -0.342 2.937", "H -1.101 1.372 3.014", "H 1.244 2.001 3.608", "H 0.511 -2.869 1.420", "H 0.818 -1.506 0.513", "H -0.729 -1.755 1.142", "H -0.182 -2.728 -0.147", "H -3.384 -1.790 -1.568", "H -2.243 -2.777 -1.159", "H 0.311 -2.598 -2.402", "H 1.459 -1.553 -2.358", "H -2.490 -0.225 1.383", "H -2.780 -1.554 0.627"], "held point 1": ["Ge -1.831 1.246 -0.086", "Ge -0.895 -0.930 -0.708", "Ge -2.465 -2.791 -0.434", "Ge 1.462 -1.453 -0.296", "Ge -0.582 -2.158 3.081", "F -0.890 -0.761 -2.573", "N 2.260 1.955 -1.775", "O -0.095 1.732 -3.301", "O 0.370 1.099 2.721", "O 2.016 2.416 0.968", "H -2.947 1.565 -1.104", "H -0.774 2.361 -0.137", "H -2.445 1.176 1.323", "H -3.241 -2.653 0.887", "H -1.721 -4.139 -0.450", "H -3.465 -2.756 -1.610", "H 2.098 -0.512 0.737", "H 2.213 -1.289 -1.639", "H 1.599 -2.912 0.175", "H -0.545 -3.611 2.421", "H -1.998 -2.367 3.794", "H 0.284 -2.570 4.363", "H 2.785 1.081 -1.897", "H 2.824 2.730 -2.141", "H 1.365 1.891 -2.318", "H 2.081 2.110 -0.752", "H 0.102 1.768 -4.250", "H -0.416 0.818 -3.140", "H -0.478 1.565 2.788", "H 0.112 0.141 2.655", "H 1.403 1.903 1.551", "H 1.811 3.346 1.150"], "intermediate 1": ["Ge 1.566 -0.791 -1.296", "Ge -0.036 -1.650 0.338", "Ge 0.709 -3.508 1.740", "Ge -1.774 -0.203 1.263", "Ge 2.185 0.465 2.450", "F -1.125 -2.648 -0.896", "N 0.190 2.854 -1.447", "O 0.688 3.304 1.290", "O -2.210 -1.125 -2.816", "O -2.182 1.486 -2.010", "H 2.732 -1.790 -1.442", "H 0.880 -0.630 -2.668", "H 2.136 0.571 -0.860", "H 2.245 -3.626 1.689", "H 0.091 -4.833 1.242", "H 0.275 -3.276 3.201", "H -3.117 -0.468 0.551", "H -1.406 1.282 1.105", "H -1.937 -0.513 2.765", "H 2.190 -0.343 3.834", "H 3.426 -0.337 1.836", "H 1.100 -0.543 1.775", "H 0.102 3.772 -1.896", "H -1.803 -1.714 -2.139", "H -0.681 2.295 -1.624", "H 0.996 2.365 -1.851", "H 0.351 2.985 -0.418", "H 1.192 2.543 1.680", "H -1.676 -1.257 -3.614", "H -0.160 3.289 1.761", "H -2.161 0.534 -2.287", "H -2.785 1.509 -1.252"], "saddle 1": ["Ge -1.907 -0.631 1.076", "Ge 0.134 -1.743 0.307", "Ge 1.705 -0.483 -1.089", "Ge 1.148 -3.369 1.833", "Ge 1.423 1.088 2.622", "F -0.609 -2.897 -0.977", "N 0.844 3.343 0.394", "O -1.224 0.985 -3.099", "O -2.026 -1.631 -2.918", "O -1.774 2.685 -1.004", "H -1.619 0.824 1.486", "H -2.937 -0.641 -0.070", "H -2.491 -1.388 2.285", "H 3.097 -0.473 -0.430", "H 1.237 0.966 -1.302", "H 1.796 -1.185 -2.459", "H 0.521 -3.249 3.235", "H 2.666 -3.130 1.936", "H 0.896 -4.790 1.287", "H 1.192 -0.394 2.115", "H 0.532 1.060 3.917", "H 2.861 0.933 3.240", "H 1.106 2.366 1.380", "H -1.513 -2.129 -2.245", "H 1.616 3.371 -0.277", "H -0.028 3.131 -0.114", "H 0.760 4.268 0.825", "H -1.490 0.035 -3.017", "H -1.854 -2.090 -3.754", "H -0.257 0.964 -3.161", "H -2.198 2.176 -0.297", "H -1.606 2.027 -1.723"], "the products' complex": ["Ge -0.338 1.611 0.145", "Ge -0.676 -0.800 0.443", "Ge 1.293 -2.065 1.173", "Ge -2.830 -1.467 1.399", "Ge -0.754 0.840 4.168", "F -0.869 -1.402 -1.315", "N 3.102 0.533 -1.102", "O -2.271 0.375 -3.016", "O 1.407 -0.730 -2.861", "O 0.125 1.263 -4.205", "H -1.672 2.363 0.309", "H 0.236 1.883 -1.256", "H 0.658 2.107 1.209", "H 1.877 -2.805 -0.046", "H 2.354 -1.104 1.742", "H 0.899 -3.088 2.254", "H -2.676 -2.762 2.220", "H -3.821 -1.709 0.243", "H -3.370 -0.349 2.309", "H -0.320 -0.371 3.323", "H -1.598 0.344 5.356", "H -1.588 1.795 3.300", "H 3.125 1.536 -1.300", "H 4.069 0.202 -1.144", "H -1.485 0.752 -3.473", "H 2.802 0.435 -0.130", "H 0.370 2.095 -3.772", "H 0.653 0.567 -3.730", "H 0.500 1.566 4.687", "H 0.656 -1.052 -2.328", "H 2.024 -0.288 -2.200", "H -1.882 -0.276 -2.403"]}, "run_times": ["search by a learned potential (OrbMol-v2) plus a model of solvation (32 atoms): 700 s on 32 vCPUs (AMD EPYC).", "convergence of saddles, with the descents to their ends, by B3LYP-D4 in C-PCM water, in PySCF, 3 runs (32 atoms): 1,091 to 2,554 s each on 16 vCPUs (AMD EPYC).", "relaxation of the lowest candidates by B3LYP-D4 in C-PCM water, in PySCF, 3 runs (32 atoms): 909 to 1,375 s each on 16 vCPUs (AMD EPYC).", "vibrations by B3LYP-D4 in C-PCM water, in PySCF, 5 runs (32 atoms): 1,290 to 1,629 s each on 32 vCPUs (AMD EPYC).", "def2-TZVPD single points in PySCF, in four functionals in SMD water, and in ωB97M-V also in C-PCM and a vacuum, 6 runs (32 atoms): 946 to 1,420 s each on 8 vCPUs (AMD EPYC, Intel Xeon).", "search by a learned potential (OrbMol-v2) plus a model of solvation, 3 runs (14 to 17 atoms): 25 to 397 s each on 16 vCPUs (AMD EPYC).", "relaxation of the lowest candidates by B3LYP-D4 in C-PCM water, in PySCF, 2 runs (14 to 17 atoms): 65 to 110 s each on 8 vCPUs (AMD EPYC).", "vibrations by B3LYP-D4 in C-PCM water, in PySCF, 2 runs (14 to 17 atoms): 234 to 482 s each on 16 vCPUs (AMD EPYC, Intel Xeon).", "relaxation of the lowest candidates by B3LYP-D4 in C-PCM water, in PySCF, 3 runs (2 to 15 atoms): 12 to 152 s each on 4 vCPUs (AMD EPYC).", "vibrations by B3LYP-D4 in C-PCM water, in PySCF, 3 runs (2 to 15 atoms): 7 to 250 s each on 4 vCPUs (AMD EPYC).", "search by a learned potential (OrbMol-v2) plus a model of solvation, 2 runs (2 to 5 atoms): 11 to 15 s each on 4 vCPUs (AMD EPYC).", "def2-TZVPD single points in PySCF, in four functionals in SMD water, and in ωB97M-V also in C-PCM and a vacuum, 5 runs (2 to 17 atoms): 11 to 311 s each on 4 vCPUs (AMD EPYC)."]}